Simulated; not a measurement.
{"title": "Selective deposition: binding and first reactions of Ru(PhEt)(Et-chd) [(1-ethyl-1,4-cyclohexadiene)(ethylbenzene)ruthenium] on Ru(0001), with a full layer of H in fcc hollows", "notation": "A star marks what is bound to the surface. PhEt is ethylbenzene and Et-chd is 1-ethyl-1,4-cyclohexadiene.", "series": [{"series": "Selective deposition: Ru(PhEt)(Et-chd) [(1-ethyl-1,4-cyclohexadiene)(ethylbenzene)ruthenium] on each surface", "what_changes": "the surface"}, {"series": "Selective deposition: each precursor on Ru(0001), with a full layer of H in fcc hollows", "what_changes": "the precursor"}], "method": {"slab": "The slab was cut from the bulk crystal, with 4 atomic layers. The lowest 2 are held at the bulk's places. For this record DFT relaxed all but the 32 held atoms of the slab's 80 (Ru₆₄H₁₆), in a periodic cell of 10.79 by 10.79 Å at 120° (1.01 nm²) that is 30 Å high.", "dft": "Plane-wave PAW DFT, with a cutoff of 510 eV (around which the plane waves fade out), a 3×3 mesh of k-points shifted from Γ by 0.5 and 0.5 of a step, Gaussian smearing of 0.2 eV and a dipole correction. Each gas is one molecule in a box, at the same cutoff. Structures were converged on r²SCAN+rVV10's own forces, to 0.03 eV/Å unless a doubt says otherwise, by our optimiser, in which a learned potential only chooses the next point. Each energy is then a single point with a search for lower electronic states, magnetic ones included. The values in optB88-vdW, rev-vdW-DF2 and RPBE are such single points on r²SCAN+rVV10's structures, and not those methods' own minima or saddles. RPBE has no dispersion term, so can put a state that dispersion binds, as it does a large adsorbed molecule, far too high.", "search_for_poses": "Poses of the whole molecule were proposed by the learned potential PET-MAD-S 1.6.0 and another learned potential, from 240 starts and by brief heating. DFT relaxed 7 of the lowest. The bound state is the lowest that stayed whole, of those and of the reactions' own starts, and a lower one may exist.", "search_for_reactions": "The sorts of reaction were chosen by rule, from the molecule's groups and the face's sites. Each was searched with the potential PET-MAD (PET-MAD-S 1.6, learned from r²SCAN without spin), with D3(BJ) added, from many docked starts at a few sites of each kind and from the lowest poses, by climbing from half-made bonds and by driving them. DFT followed the likeliest paths of the likeliest sorts, going by their tops and by how firmly their products are held. A product is its own path's, and a lower one may lie at another site. A saddle has a negative curvature in DFT, and was followed down on both sides. No barrier was searched for between the gas, the bound state and a path's own start. A lower path, or another reaction altogether, may exist.", "warnings": "The optimiser's points go through the program's interface for dynamics, which can warn of a trajectory's energy whenever the search jumps to an unrelated structure. A real change of electronic state at a given structure shows against its single point, and is then listed as a doubt.", "states": "All of these are r²SCAN+rVV10's, unless a key names another method. An atom's number is its place in the cell, and a bonded neighbour is any atom within about 1.3 times the sum of the covalent radii, which at a saddle can be a mere contact. Energies count from the surface before the step, with any arriving gas far away. An imaginary wavenumber is from DFT's curvature along a direction that the optimiser's model gave, so its size is a lower limit. Atoms' moments are Hirshfeld's. Where a molecule has no bound empty level, its LUMO is a state of its box. A d band's centre is taken from 10 eV below the Fermi level to 5 eV above. The dipole is the whole cell's, and is positive where its positive end is on top. Lists of vibrations hold the other atoms still, and so can give a smaller imaginary one. Positions are those of the molecule and the atoms that hold it, with the vacuum along +z."}, "known_errors": ["This method's transition states missed our check against measurements: r²SCAN+rVV10 put 18 of 19, mostly of small molecules on silicon and metals, lower against the gas than experiments do, and was off by 0.38 eV on average (76% of their mean size, or 3.7 decades in a rate at 250 °C), and rev-vdW-DF2 by 0.30 eV (59%). A second check judged r²SCAN+rVV10's mean errors by pass marks that we fixed beforehand. Its measurements are mostly of small molecules, and its desorptions mostly of weakly bound ones, near 200 K. The 55 free-energy barriers to desorption from metals were 22% off, mostly too high, which passes, but is no better than guessing one value for all (rev-vdW-DF2 was 30% off, mostly too low, and misses). Without Au and Ag r²SCAN+rVV10's error is 32%, which would miss. The 31 on bare oxides and graphite were 18% off, which passes (rev-vdW-DF2 was 29% off, and misses). The 20 prefactors of desorption were 1.5 decades off, mostly too high, which only just passes, but is no better than guessing one value for all. The 16 free-energy barriers to a first reaction on metals were 26% off, mostly too low, which misses (rev-vdW-DF2 was 26% off, mostly too low, and misses). The 14 free-energy barriers to a layer's decomposition on metals were 51% off, mostly too high, which misses, and is no better than guessing one value for all (rev-vdW-DF2 was 50% off, and misses). The worst was four times too high, in a perfect layer that left its fragments no free site, and 3 more layers gave no value. The 10 chances that a precursor reacts at a collision were 4.2 decades off, too high in 8, which misses, and is no better than guessing one value for all (rev-vdW-DF2 was 4.0 decades off, too high in 8, and misses). About half of those references are our estimates from the dose that saturates a face, whereas the calculation is for its best site. The 12 chances that H₂ or CH₄ reacts at a collision with a metal were 1.6 decades off, too high in 12, which passes (rev-vdW-DF2 was 1.0 decades off, too high in 10, and passes). The 43 full layers' densities were 27% off, which misses. On metals the outcome was right for 42 of 43 molecules that react on heating, and 18 of 27 that leave whole, which misses. Another 5 of its slowest cases hadn't ended. No rate was checked for a precursor of Mo, Ru or Hf, on a native oxide, or for any precursor on a layer.", "In r²SCAN+rVV10, 39 bound states moved by 0.02 eV on average (1% of the binding), and by 0.2 eV at most. The tops of 34 fastest reactions moved by 0.11 eV (11% of the barrier): four were lower by 0.1 to 0.5 eV, and three were higher, the worst by 0.8 and 1.2 eV. Once a slower reaction's top fell by 0.5 eV, which made it the fastest. Both searches share their potentials and their rules for sites, so they can miss the same path.", "Outside the rates, energies are electronic ones, extrapolated to no smearing, with no zero-point, thermal or entropy terms and no spin–orbit coupling. They hold for this slab and coverage, and the slab's size wasn't varied for this case.", "The face is one ideal slab, without steps, defects or impurities other than any that its description names, and it carries one such molecule in each cell.", "These are calculated steps on ideal slabs, and no forecast of whether or where a film grows, even where the methods agree. A rule that we built on such steps called 22 of 50 published cases of selective deposition rightly (44%), where always saying “no selectivity” gets 25."], "doubts": ["A ligand's leaving with one of the face's H wasn't among the sorts that were searched, and its top might be lower.", "Some of these results are doubtful; see the notes after them."], "binding": {"value": {"quantity": "adsorption energy, which is negative where it binds. With its sign turned it's the barrier to desorption, if none lies in the way of adsorption", "eV": {"r²SCAN+rVV10": -1.23, "optB88-vdW": -1.34, "rev-vdW-DF2": -1.04, "RPBE": 0.43}, "agreement": "The slab's 3 methods with dispersion agree on the sign, and span 0.30 eV, or 24% of r²SCAN+rVV10's value. RPBE, without dispersion, has the opposite sign to r²SCAN+rVV10."}, "relaxed_poses_above_the_lowest_in_r²SCAN+rVV10_eV": "0.00, 0.02, 0.05, 0.07, 0.20, 0.56 (it reacted), 0.61 (it reacted). These are the relaxations' own energies, before any search for a lower magnetic state.", "held_by": "no bond or hydrogen bond, going by distances", "shortest_distances_Å": {"its H to the face's Ru": 2.77}, "states": {"the surface alone": {"bonded_neighbours_Å": {"Ru54": "H69 1.87, H74 1.87, H73 1.87, 9 Ru at 2.62 to 2.70", "Ru64": "H79 1.87, H68 1.87, H67 1.87, 9 Ru at 2.62 to 2.70"}, "bader_charges_e": {"Ru54": 0.21, "Ru64": 0.21}, "work_function_eV": 5.07, "d_band_centres_from_the_fermi_level_eV": {"Ru54": -1.93, "Ru64": -1.93}, "dipole_e_Å": 0.05}, "the free molecule": {"bonded_neighbours_Å": {"Ru81": "10 C at 2.15 to 2.27", "H99": "C89 1.08", "H118": "C107 1.09"}, "bader_charges_e": {"Ru81": 0.64, "H99": 0.03, "H118": -0.03}, "homo_lumo_gap_eV": {"r²SCAN+rVV10": 3.07}}, "the bound molecule": {"bonded_neighbours_Å": {"Ru54": "H69 1.88, H73 1.88, H74 1.88, 9 Ru at 2.62 to 2.70", "Ru64": "H79 1.87, H68 1.87, H67 1.87, 9 Ru at 2.62 to 2.71", "Ru81": "10 C at 2.17 to 2.27", "H99": "C89 1.08", "H118": "C107 1.09"}, "bader_charges_e": {"Ru54": 0.2, "Ru64": 0.2, "Ru81": 0.66, "H99": 0.06, "H118": 0.01, "sum over the atoms from the gas": 0.23}, "work_function_eV": 3.79, "dipole_e_Å": 0.76}}, "vibrations": {"method": "r²SCAN+rVV10, harmonic, with imaginary wavenumbers written as negative", "moving_atoms": "C16H22Ru", "zero_point_energy_less_the_reactants_eV": -0.01, "wavenumbers_per_cm": [3181, 3170, 3169, 3153, 3149, 3146, 3123, 3120, 3088, 3084, 3083, 3080, 3069, 3051, 3046, 3027, 3008, 3006, 3002, 2984, 2893, 2881, 1551, 1503, 1496, 1493, 1487, 1480, 1478, 1473, 1468, 1463, 1463, 1455, 1443, 1439, 1396, 1393, 1383, 1357, 1333, 1331, 1327, 1317, 1299, 1259, 1258, 1246, 1217, 1213, 1170, 1159, 1157, 1153, 1117, 1095, 1079, 1072, 1065, 1037, 1034, 1009, 1006, 1001, 970, 962, 954, 946, 938, 932, 919, 903, 896, 866, 861, 814, 797, 786, 786, 778, 766, 695, 674, 624, 594, 576, 546, 507, 482, 461, 411, 399, 386, 370, 363, 340, 318, 307, 268, 252, 243, 232, 227, 210, 173, 129, 117, 97, 84, 70, 58, 56, 44, 40, 33, 17, 10]}, "positions_Å": "Ru54 2.69 3.12 12.34; Ru64 5.39 7.79 12.34; Ru81 4.06 5.21 17.41; C82 8.27 7.00 16.45; C83 7.29 5.85 16.68; C84 5.94 6.35 17.09; C85 5.58 6.50 18.46; C86 4.30 6.94 18.82; C87 3.35 7.25 17.80; C88 3.73 7.23 16.44; C89 5.02 6.78 16.09; H90 7.90 7.68 15.68; H91 8.42 7.57 17.37; H92 9.25 6.62 16.12; H93 7.68 5.16 17.44; H94 7.19 5.27 15.75; H95 6.29 6.20 19.23; H96 4.01 6.99 19.86; H97 2.34 7.54 18.08; H98 3.02 7.50 15.66; H99 5.30 6.70 15.05; C100 -0.13 3.66 16.37; C101 1.01 4.67 16.56; C102 2.26 4.01 17.05; C103 2.61 3.94 18.42; C104 3.63 2.90 18.84; C105 4.75 3.20 17.86; C106 4.42 3.26 16.50; C107 2.97 3.02 16.14; H108 -1.02 4.14 15.96; H109 0.16 2.87 15.68; H110 -0.39 3.19 17.32; H111 0.70 5.45 17.27; H112 1.21 5.16 15.60; H113 1.99 4.42 19.16; H114 3.26 1.86 18.77; H115 3.96 3.07 19.86; H116 5.79 3.11 18.18; H117 5.18 3.22 15.73; H118 2.78 3.28 15.10; H119 2.64 1.97 16.28"}, "reactions": [{"sort": "scission of one of its C–H bonds", "equation": "Ru(PhEt)(Et-chd) → C₁₆H₂₁Ru* + H*, by C–H scission", "reacting_bonds": {"where_the_path's_search_began": "at a C bonded to two C and two H, over one Ru atom", "bonds_to_break": ["C107–H119"], "pairs_that_the_search_drew_together": ["H119–Ru50", "C107–Ru50"]}, "outcome": "One saddle was found on the path.", "doubts": ["Some of these results are doubtful; see the notes after them."], "values": [{"quantity": "barrier, from the bound molecule to the highest saddle", "eV": {"r²SCAN+rVV10": 0.61, "optB88-vdW": 0.75, "rev-vdW-DF2": 0.65, "RPBE": 0.74}, "agreement": "The slab's 3 methods with dispersion span 0.14 eV, or 23% of r²SCAN+rVV10's value."}, {"quantity": "energy of the highest saddle, from the reactants apart", "eV": {"r²SCAN+rVV10": -0.62, "optB88-vdW": -0.6, "rev-vdW-DF2": -0.4, "RPBE": 1.16}, "agreement": "The slab's 3 methods with dispersion agree on the sign, and span 0.22 eV, or 35% of r²SCAN+rVV10's value. RPBE, without dispersion, has the opposite sign to r²SCAN+rVV10."}, {"quantity": "reaction energy with all the products on the surface, from the reactants apart", "eV": {"r²SCAN+rVV10": -1.21, "optB88-vdW": -1.11, "rev-vdW-DF2": -0.88, "RPBE": 0.77}, "agreement": "The slab's 3 methods with dispersion agree on the sign, and span 0.33 eV, or 27% of r²SCAN+rVV10's value. RPBE, without dispersion, has the opposite sign to r²SCAN+rVV10."}], "states": [{"state": "the path's start", "is": "a minimum", "energy_eV": -1.02, "lengths_Å": {"C107–H119": 1.11, "H119–Ru50": 2.91, "C107–Ru50": 3.65}, "bonded_neighbours_Å": {"Ru50": "H69 1.86, H70 1.88, H65 1.88, 9 Ru at 2.62 to 2.71", "C107": "H118 1.09, H119 1.11, C106 1.51, C102 1.51", "H119": "C107 1.11"}, "bader_charges_e": {"Ru50": 0.21, "C107": 0.05, "H119": -0.01, "sum over the atoms from the gas": 0.19}, "work_function_eV": 3.78, "dipole_e_Å": 0.77}, {"state": "the saddle", "is": "a saddle", "energy_eV": -0.62, "lengths_Å": {"C107–H119": 1.6, "H119–Ru50": 1.72, "C107–Ru50": 3.21}, "imaginary_wavenumber_per_cm": 498, "bonded_neighbours_Å": {"Ru50": "H119 1.72, H69 1.84, H65 1.86, H70 1.86, 9 Ru at 2.70 to 2.74", "C107": "H118 1.09, C106 1.45, C102 1.45, Ru81 2.36", "H119": "Ru50 1.72"}, "bader_charges_e": {"Ru50": 0.23, "C107": -0.05, "H119": -0.07, "sum over the atoms from the gas": 0.49}, "work_function_eV": 2.25, "dipole_e_Å": 1.62}, {"state": "the path's end", "is": "a minimum", "energy_eV": -1.21, "lengths_Å": {"C107–H119": 3.11, "H119–Ru50": 1.6, "C107–Ru50": 4.28}, "bonded_neighbours_Å": {"Ru50": "H119 1.60, H69 1.81, H65 1.81, H70 1.81, 9 Ru at 2.72 to 2.74", "C107": "H118 1.09, C106 1.42, C102 1.43, Ru81 2.20", "H119": "Ru50 1.60"}, "bader_charges_e": {"Ru50": 0.24, "C107": -0.11, "H119": -0.12, "sum over the atoms from the gas": 0.64}, "work_function_eV": 1.8, "dipole_e_Å": 1.87, "other_bonds_since_the_reactants": "Ru81–C107 formed"}], "vibrations_at_its_top": {"method": "r²SCAN+rVV10, harmonic, with imaginary wavenumbers written as negative", "moving_atoms": "C16H22Ru", "zero_point_energy_less_the_reactants_eV": -0.12, "wavenumbers_per_cm": [3190, 3178, 3171, 3161, 3160, 3157, 3147, 3120, 3108, 3094, 3093, 3090, 3086, 3066, 3058, 3045, 3021, 3010, 3005, 2997, 2945, 1536, 1511, 1509, 1491, 1489, 1482, 1479, 1475, 1475, 1472, 1465, 1461, 1430, 1417, 1401, 1392, 1391, 1387, 1336, 1332, 1332, 1326, 1312, 1296, 1265, 1253, 1210, 1202, 1181, 1158, 1156, 1142, 1094, 1092, 1082, 1077, 1069, 1067, 1047, 1031, 1018, 1001, 981, 974, 973, 968, 954, 938, 933, 911, 899, 890, 867, 838, 821, 797, 793, 784, 771, 730, 679, 663, 630, 594, 576, 573, 492, 492, 477, 426, 397, 387, 380, 364, 332, 318, 310, 277, 244, 223, 219, 208, 175, 162, 104, 102, 86, 78, 69, 53, 45, 31, 23, 18, -2, -520]}, "positions_Å": {"the saddle": "Ru50 -0.02 3.12 12.45; Ru81 1.57 2.34 17.68; C82 6.18 2.93 16.79; C83 4.71 2.76 16.39; C84 3.82 2.62 17.59; C85 3.47 1.33 18.10; C86 2.65 1.18 19.25; C87 2.08 2.32 19.86; C88 2.36 3.60 19.31; C89 3.25 3.75 18.22; H90 6.32 3.82 17.41; H91 6.54 2.07 17.35; H92 6.80 3.04 15.89; H93 4.61 1.88 15.75; H94 4.39 3.61 15.79; H95 3.84 0.45 17.59; H96 2.41 0.19 19.62; H97 1.41 2.21 20.70; H98 1.88 4.48 19.74; H99 3.44 4.73 17.81; C100 -1.30 5.63 16.29; C101 0.05 5.09 16.77; C102 0.11 3.60 16.64; C103 -0.59 2.73 17.52; C104 -0.98 1.35 17.04; C105 0.38 0.83 16.63; C106 1.14 1.58 15.72; C107 0.84 2.99 15.54; H108 -1.31 6.73 16.31; H109 -1.50 5.32 15.27; H110 -2.11 5.27 16.92; H111 0.20 5.37 17.82; H112 0.86 5.54 16.18; H113 -1.12 3.19 18.35; H114 -1.72 1.34 16.23; H115 -1.37 0.76 17.87; H116 0.62 -0.22 16.75; H117 1.95 1.14 15.16; H118 1.60 3.60 15.06; H119 0.03 3.09 14.17", "the path's end": "Ru50 0.00 3.11 12.49; Ru81 4.20 3.51 17.26; C82 8.50 1.83 16.41; C83 6.99 1.67 16.62; C84 6.36 2.98 16.98; C85 6.14 3.36 18.34; C86 5.55 4.60 18.65; C87 5.15 5.48 17.61; C88 5.42 5.14 16.26; C89 6.03 3.90 15.97; H90 8.70 2.57 15.63; H91 8.99 2.16 17.33; H92 8.95 0.89 16.08; H93 6.79 0.93 17.40; H94 6.54 1.30 15.69; H95 6.39 2.66 19.14; H96 5.33 4.85 19.68; H97 4.64 6.40 17.84; H98 5.12 5.79 15.45; H99 6.19 3.62 14.93; C100 0.03 5.33 16.52; C101 1.55 5.36 16.64; C102 2.08 4.00 17.01; C103 2.30 3.59 18.35; C104 2.29 2.12 18.70; C105 3.28 1.57 17.70; C106 3.11 1.87 16.33; C107 2.47 3.08 15.99; H108 -0.34 6.31 16.19; H109 -0.29 4.60 15.77; H110 -0.44 5.08 17.47; H111 1.86 6.08 17.39; H112 1.98 5.67 15.68; H113 2.15 4.33 19.13; H114 1.29 1.65 18.64; H115 2.66 1.98 19.71; H116 3.89 0.72 17.97; H117 3.57 1.28 15.54; H118 2.39 3.38 14.94; H119 0.00 3.08 14.09"}, "notes_on_the_results": {"doubts": ["In the saddle the molecule comes within 2.8 Å of its periodic image, so the values are those of a crowded layer."]}}, {"sort": "scission of its Ru–Et-chd bond", "equation": "Ru(PhEt)(Et-chd) → Ru(PhEt)* + Et-chd*", "reacting_bonds": {"where_the_path's_search_began": "with the molecule's Ru brought to a RuH₃ bonded to nine Ru, and its C to a RuH₃ bonded to nine Ru", "bonds_to_break": ["Ru81–C102", "Ru81–C103", "Ru81–C105", "Ru81–C106"], "pairs_that_the_search_drew_together": ["Ru81–Ru52", "C103–Ru56"]}, "outcome": "Two saddles were found on the path. The product has a lower form, which a learned potential found and DFT relaxed, and the way to it wasn't calculated. The reaction energy is that form's.", "doubts": ["Some of these results are doubtful; see the notes after them."], "values": [{"quantity": "barrier, from the bound molecule to the highest saddle", "eV": {"r²SCAN+rVV10": 1.23, "optB88-vdW": 1.1, "rev-vdW-DF2": 1.24, "RPBE": 1.64}, "agreement": "The slab's 3 methods with dispersion span 0.14 eV, or 11% of r²SCAN+rVV10's value."}, {"quantity": "energy of the highest saddle, from the reactants apart", "eV": {"r²SCAN+rVV10": 0.0, "optB88-vdW": -0.25, "rev-vdW-DF2": 0.19, "RPBE": 2.07}, "agreement": "The slab's 3 methods with dispersion disagree on the sign, and span 0.44 eV."}, {"quantity": "reaction energy with all the products on the surface, from the reactants apart", "eV": {"r²SCAN+rVV10": -2.52, "optB88-vdW": -2.54, "rev-vdW-DF2": -2.2, "RPBE": -0.39}, "agreement": "The slab's 3 methods with dispersion agree on the sign, and span 0.34 eV, or 13% of r²SCAN+rVV10's value. RPBE, without dispersion, has the same sign as r²SCAN+rVV10."}], "notes": ["Where two minima follow each other on the path, the saddle between them wasn't located. They can differ in conformation or in bonding."], "states": [{"state": "saddle 1", "is": "a saddle", "energy_eV": 0.0, "lengths_Å": {"Ru81–C102": 2.25, "Ru81–C103": 2.21, "Ru81–C105": 3.28, "Ru81–C106": 3.27, "Ru81–Ru52": 4.47, "C103–Ru56": 3.78}, "imaginary_wavenumber_per_cm": 42, "bonded_neighbours_Å": {"Ru52": "H72 1.86, H67 1.86, H71 1.87, 9 Ru at 2.62 to 2.72", "Ru56": "H71 1.87, H76 1.87, H75 1.87, 9 Ru at 2.62 to 2.72", "Ru81": "H68 1.61, 8 C at 2.18 to 2.30", "C102": "C103 1.40, C101 1.51, C107 1.52, Ru81 2.25", "C103": "H113 1.09, C102 1.40, C104 1.51, Ru81 2.21", "C105": "H116 1.09, C106 1.33, C104 1.50", "C106": "H117 1.09, C105 1.33, C107 1.50"}, "bader_charges_e": {"Ru52": 0.21, "Ru56": 0.2, "Ru81": 0.68, "C102": -0.11, "C103": -0.12, "C105": -0.04, "C106": -0.05, "sum over the atoms from the gas": 0.48}, "moments_muB": {"cell": 0.6, "Ru52": 0.0, "Ru56": 0.0, "Ru81": 0.51, "C102": 0.0, "C103": 0.0, "C105": 0.01, "C106": 0.01}, "work_function_eV": 3.41, "dipole_e_Å": 0.98, "other_bonds_since_the_reactants": "H68–Ru81 formed, and Ru49–H68, Ru61–H68 and Ru64–H68 parted"}, {"state": "the settled product", "bonded_neighbours_Å": {"Ru52": "H71 1.85, H68 1.93, H72 1.94, 10 Ru at 2.62 to 2.77", "Ru56": "H71 1.86, H76 1.86, H75 1.87, 9 Ru at 2.61 to 2.71", "Ru81": "H72 1.82, H67 1.82, H68 1.82, C85 2.20, C88 2.20, C86 2.20, C87 2.21, C89 2.22, C84 2.24, Ru49 2.74, Ru64 2.75, Ru52 2.77", "C102": "C103 1.34, C101 1.50, C107 1.50", "C103": "H113 1.09, C102 1.34, C104 1.49", "C105": "H116 1.09, C106 1.33, C104 1.49", "C106": "H117 1.09, C105 1.33, C107 1.50"}, "bader_charges_e": {"Ru52": 0.16, "Ru56": 0.2, "Ru81": 0.54, "C102": -0.04, "C103": -0.05, "C105": -0.04, "C106": -0.04}, "work_function_eV": 3.66, "dipole_e_Å": 0.83}], "notes_on_the_results": {"doubts": ["Ru81–C103 parted between intermediate 2 and the path's end, where no saddle was located, so the saddles given are those of other parts of the step.", "In saddle 1 the molecule comes within 2.7 Å of its periodic image, so the values are those of a crowded layer.", "At saddle 1 none of the step's own bonds is clearly forming or breaking: each is either well beyond a bond's length or little changed by the unstable mode, in which H95 moves most. So it's either a very loose saddle or that of another motion on the way, such as a group's turning. Values that rest on it are this path's, and a better path may lie lower."]}}, {"sort": "scission of its Ru–PhEt bond", "equation": "Ru(PhEt)(Et-chd) → Ru(Et-chd)* + PhEt*", "reacting_bonds": {"where_the_path's_search_began": "with the molecule's Ru brought to a RuH₃ bonded to nine Ru, and its C to a RuH₃ bonded to nine Ru", "bonds_to_break": ["Ru81–C84", "Ru81–C85", "Ru81–C86", "Ru81–C87", "Ru81–C88", "Ru81–C89"], "pairs_that_the_search_drew_together": ["Ru81–Ru52", "C86–Ru49"]}, "outcome": "One saddle was found on the path.", "doubts": ["Some of these results are doubtful; see the notes after them."], "values": [{"quantity": "barrier, from the bound molecule to the highest saddle", "eV": {"r²SCAN+rVV10": 1.27, "optB88-vdW": 1.15, "rev-vdW-DF2": 1.28, "RPBE": 1.59}, "agreement": "The slab's 3 methods with dispersion span 0.13 eV, or 10% of r²SCAN+rVV10's value."}, {"quantity": "energy of the highest saddle, from the reactants apart", "eV": {"r²SCAN+rVV10": 0.04, "optB88-vdW": -0.19, "rev-vdW-DF2": 0.23, "RPBE": 2.02}, "agreement": "The slab's 3 methods with dispersion disagree on the sign, and span 0.42 eV, about a value near zero. RPBE, without dispersion, has the same sign as r²SCAN+rVV10."}, {"quantity": "reaction energy with all the products on the surface, from the reactants apart", "eV": {"r²SCAN+rVV10": -1.87, "optB88-vdW": -2.08, "rev-vdW-DF2": -1.63, "RPBE": 0.28}, "agreement": "The slab's 3 methods with dispersion agree on the sign, and span 0.45 eV, or 24% of r²SCAN+rVV10's value. RPBE, without dispersion, has the opposite sign to r²SCAN+rVV10."}], "states": [{"state": "the saddle", "is": "a saddle", "energy_eV": 0.04, "lengths_Å": {"Ru81–C84": 2.55, "Ru81–C85": 2.25, "Ru81–C86": 2.45, "Ru81–C87": 2.86, "Ru81–C88": 3.17, "Ru81–C89": 3.04, "Ru81–Ru52": 3.9, "C86–Ru49": 3.95}, "imaginary_wavenumber_per_cm": 49, "bonded_neighbours_Å": {"Ru49": "H69 1.88, H72 1.92, 9 Ru at 2.58 to 2.72", "Ru52": "H71 1.85, H67 1.85, H72 1.85, 9 Ru at 2.66 to 2.73", "Ru81": "H68 1.59, C106 2.10, C102 2.14, C105 2.16, C103 2.18, C85 2.25, C86 2.45", "C84": "C89 1.41, C85 1.42, C83 1.51", "C85": "H95 1.09, C86 1.42, C84 1.42, Ru81 2.25", "C86": "H96 1.09, C87 1.39, C85 1.42, Ru81 2.45", "C87": "H97 1.08, C86 1.39, C88 1.41", "C88": "H98 1.08, C89 1.38, C87 1.41", "C89": "H99 1.09, C88 1.38, C84 1.41"}, "bader_charges_e": {"Ru49": 0.11, "Ru52": 0.2, "Ru81": 0.65, "C84": -0.07, "C85": -0.13, "C86": -0.09, "C87": -0.04, "C88": -0.02, "C89": -0.02, "sum over the atoms from the gas": 0.56}, "work_function_eV": 2.8, "dipole_e_Å": 1.31, "other_bonds_since_the_reactants": "H68–Ru81 formed, and Ru49–H68, Ru61–H68 and Ru64–H68 parted"}, {"state": "the path's end", "is": "a minimum", "energy_eV": -1.87, "lengths_Å": {"Ru81–C84": 5.37, "Ru81–C85": 4.15, "Ru81–C86": 4.37, "Ru81–C87": 5.71, "Ru81–C88": 5.88, "Ru81–C89": 6.5, "Ru81–Ru52": 2.8, "C86–Ru49": 4.9}, "bonded_neighbours_Å": {"Ru49": "H69 1.86, H72 1.86, 10 Ru at 2.61 to 2.75", "Ru52": "H68 1.87, H71 1.90, 10 Ru at 2.59 to 2.80", "Ru81": "H68 1.65, H67 1.72, H72 1.77, C106 2.21, C102 2.21, C103 2.22, C105 2.24, Ru49 2.75, Ru52 2.80, Ru64 2.85", "C84": "C85 1.40, C89 1.40, C83 1.51", "C85": "H95 1.09, C86 1.39, C84 1.40", "C86": "H96 1.09, C87 1.39, C85 1.39", "C87": "H97 1.08, C86 1.39, C88 1.39", "C88": "H98 1.08, C89 1.39, C87 1.39", "C89": "H99 1.08, C88 1.39, C84 1.40"}, "bader_charges_e": {"Ru49": 0.1, "Ru52": 0.15, "Ru81": 0.52, "C84": -0.01, "C85": -0.04, "C86": -0.02, "C87": -0.02, "C88": -0.02, "C89": -0.03, "sum over the atoms from the gas": 0.44}, "work_function_eV": 3.96, "dipole_e_Å": 0.66, "other_bonds_since_the_reactants": "Ru49–Ru81, Ru52–H68, Ru64–Ru81, H67–Ru81, H68–Ru81 and H72–Ru81 formed, and Ru49–H68, Ru52–H67, Ru61–H68, Ru63–H67 and Ru64–H68 parted"}], "notes_on_the_results": {"doubts": ["Another proposed path, which might be lower, came to nothing in DFT. The path has a hump, at which no saddle was found.", "In the saddle the molecule comes within 2.6 Å of its periodic image, so the values are those of a crowded layer.", "At the saddle none of the step's own bonds is clearly forming or breaking: each is either well beyond a bond's length or little changed by the unstable mode, in which Ru81 moves most. So it's either a very loose saddle or that of another motion on the way, such as a group's turning. Values that rest on it are this path's, and a better path may lie lower."]}}], "rates": {"about": "Rates are by transition-state theory, from each named method's energies on r²SCAN+rVV10's structures, with a value for each temperature. The spread is the range of the methods' logarithms. rev-vdW-DF2 and optB88-vdW are close kin, so their agreement shows little. Gases are ideal, with their translation, rigid rotation, symmetry number and spin. Calculated vibrations are r²SCAN+rVV10's harmonic ones, of the whole molecule and of the surface's light atoms that it engages. A small imaginary one counts as real, and any under 50 cm⁻¹ is raised to that. Estimated vibrations come from a rule of ours, which turns a gas's rigid motions into soft vibrations and is fitted to calculated ones, so their prefactors are only typical ones. On 919 calculated states, most of them outside that fit, it misses the free energy's thermal part by 12% on average (about 13-fold in a rate at 280 °C), and by far more with bulky ligands, so it's shifted to match a like calculated state where there is one. Every site is taken to cover 0.2 nm², to match the calculated one, to ignore its neighbours and to trap each molecule that strikes it while it's empty. Desorption follows from that by detailed balance. “At once” marks a constant over kT/h, about 10¹³ s⁻¹, where this theory fails and no spread is given. A reaction's rate is how fast an unreacted site is converted for good, if that were its only reaction. A product can fall back until its by-product leaves, or until a further step uses it up, which is assumed to take a second. Only the time that a site spends unreacted is counted, so a rate can exceed that step's. An H atom that splits off an arriving molecule on a metal is assumed not to return. The rate includes the wait for a molecule, so it can't exceed the collisions, and methods that all reach that limit may still differ on the barrier. Tunnelling, other conformers and a weakly bound molecule's free gliding are left out, so the spread isn't the whole error. These are single steps on an ideal face, and not rates of growth.", "celsius": [150, 250, 350, 450], "gas_pressure_Pa": 10, "log10_collisions_with_a_site_per_second": [4.2, 4.1, 4.1, 4.0], "the_whole_molecule": {"vibrations": "calculated", "entropy_of_adsorption_J_per_mol_K_at_250_C_and_1_bar": -188, "desorption": {"log10_prefactor_per_second_at_250_C": 17.7, "arrhenius_activation_energy_eV_at_250_C": {"r²SCAN+rVV10": 1.14, "rev-vdW-DF2": 0.95, "optB88-vdW": 1.25}, "log10_rate_constant_per_second": {"r²SCAN+rVV10": [4.2, 6.8, 8.5, 9.8], "rev-vdW-DF2": [6.4, 8.6, 10.0, 11.1], "optB88-vdW": [2.8, 5.7, 7.6, 9.0], "spread": [3.6, 2.9, 2.4, 2.1]}}, "log10_share_of_sites_taken_if_it_did_not_react": {"r²SCAN+rVV10": [-0.3, -2.7, -4.4, -5.7], "rev-vdW-DF2": [-2.2, -4.5, -6.0, -7.0], "optB88-vdW": [0.0, -1.6, -3.5, -4.9], "spread": [2.2, 2.9, 2.5, 2.1]}}, "reactions": [{"equation": "Ru(PhEt)(Et-chd) → C₁₆H₂₁Ru* + H*, by C–H scission", "note": "By r²SCAN+rVV10 at 150 °C its H could return within a second, so its rate holds only if that H is carried off.", "vibrations": "calculated", "over_its_transition_state_from_the_bound_molecule": {"log10_prefactor_per_second_at_250_C": 12.8, "arrhenius_activation_energy_eV_at_250_C": {"r²SCAN+rVV10": 0.53, "rev-vdW-DF2": 0.56, "optB88-vdW": 0.66}, "log10_rate_constant_per_second": {"r²SCAN+rVV10": [6.5, 7.7, 8.5, 9.1], "rev-vdW-DF2": [6.1, 7.4, 8.3, 8.9], "optB88-vdW": [4.9, 6.4, 7.4, 8.2], "spread": [1.6, 1.3, 1.1, 0.9]}}, "log10_reverse_rate_constant_per_second": {"r²SCAN+rVV10": [6.7, 7.9, 8.8, 9.4], "rev-vdW-DF2": [7.9, 8.9, 9.6, 10.1], "optB88-vdW": [7.6, 8.6, 9.4, 9.9], "spread": [1.2, 1.0, 0.8, 0.7]}, "log10_chance_that_a_colliding_molecule_reacts_before_it_leaves": {"r²SCAN+rVV10": [0.0, 0.0, -0.3, -0.7], "rev-vdW-DF2": [-0.5, -1.2, -1.8, -2.2], "optB88-vdW": [0.0, -0.1, -0.4, -0.9], "spread": [0.5, 1.2, 1.5, 1.5]}, "log10_rate_per_site_per_second_if_it_were_the_only_reaction": {"r²SCAN+rVV10": [4.2, 4.1, 3.8, 3.3], "rev-vdW-DF2": [3.7, 2.9, 2.3, 1.9], "optB88-vdW": [4.1, 4.0, 3.7, 3.2], "spread": [0.5, 1.2, 1.5, 1.4]}}, {"equation": "Ru(PhEt)(Et-chd) → Ru(PhEt)* + Et-chd*", "vibrations": "calculated and estimated", "over_its_transition_state_from_the_bound_molecule": {"log10_prefactor_per_second_at_250_C": 12.8, "log10_rate_constant_per_second": {"r²SCAN+rVV10": [-1.5, 1.2, 3.0, 4.4], "rev-vdW-DF2": [-1.6, 1.2, 3.0, 4.4], "optB88-vdW": [0.1, 2.5, 4.2, 5.4], "spread": [1.7, 1.3, 1.2, 1.0]}}, "log10_rate_per_site_per_second_if_it_were_the_only_reaction": {"r²SCAN+rVV10": [-1.8, -1.5, -1.4, -1.3], "rev-vdW-DF2": [-3.8, -3.3, -2.9, -2.6], "optB88-vdW": [0.1, 0.9, 0.6, 0.4], "spread": [3.9, 4.2, 3.5, 3.0]}}, {"equation": "Ru(PhEt)(Et-chd) → Ru(Et-chd)* + PhEt*", "vibrations": "calculated and estimated", "over_its_transition_state_from_the_bound_molecule": {"log10_prefactor_per_second_at_250_C": 12.8, "log10_rate_constant_per_second": {"r²SCAN+rVV10": [-2.0, 0.8, 2.7, 4.1], "rev-vdW-DF2": [-2.0, 0.8, 2.7, 4.1], "optB88-vdW": [-0.5, 2.0, 3.7, 5.0], "spread": [1.5, 1.2, 1.0, 0.9]}}, "log10_rate_per_site_per_second_if_it_were_the_only_reaction": {"r²SCAN+rVV10": [-2.3, -1.9, -1.7, -1.9], "rev-vdW-DF2": [-4.3, -3.7, -3.3, -3.4], "optB88-vdW": [-0.6, 0.4, 0.2, -0.4], "spread": [3.7, 4.1, 3.5, 3.0]}}]}, "notes_on_the_results": {"doubts": ["The bound molecule comes within 2.5 Å of its periodic image, so its energy includes that contact."]}, "run_times": ["placing of the adsorbate's starts, by geometry alone: 9 s on 4 vCPUs (AMD EPYC).", "relaxations with a learned potential, and not DFT, 2 runs (119 atoms): 3 to 52 s each on one shared H100.", "anneals by molecular dynamics, and relaxations with a learned potential, and not DFT, 4 runs (119 atoms): 33 to 68 s each on one shared H100.", "search for poses with the learned potential PET-MAD-S 1.6.0 and D3 (119 atoms): 1,506 s on 16 vCPUs (AMD EPYC).", "r²SCAN+rVV10 relaxation, with the learned potential PET-MAD choosing the steps, 15 runs (80 to 119 atoms): 113 to 1,914 s each on 16 vCPUs (AMD EPYC, Intel Xeon).", "r²SCAN+rVV10 single point, with a search for lower electronic states, 21 runs (80 to 119 atoms): 740 to 4,332 s each on 16 vCPUs (AMD EPYC, Intel Xeon).", "r²SCAN+rVV10 relaxation of a molecule in the DFT code, with the learned potential PET-MAD choosing the steps (39 atoms): 51 s on 16 vCPUs (AMD EPYC).", "r²SCAN+rVV10 single point of a molecule in the DFT code, with a search for lower electronic states (39 atoms): 48 s on 16 vCPUs (AMD EPYC).", "search for the step's paths with the learned potential PET-MAD and D3(BJ), 3 runs (119 atoms): 4,269 to 14,105 s each on 16 vCPUs (AMD EPYC).", "r²SCAN+rVV10 search for saddles and their ends in the DFT code, with the learned potential PET-MAD choosing the steps, 4 runs (119 atoms): 1,872 to 21,941 s each on 32 vCPUs (AMD EPYC, Intel Xeon).", "rev-vdW-DF2 single point of a molecule in the DFT code, with a search for lower electronic states (39 atoms): 24 s on 16 vCPUs (AMD EPYC).", "optB88-vdW single point of a molecule in the DFT code, with a search for lower electronic states (39 atoms): 28 s on 16 vCPUs (AMD EPYC).", "RPBE single point of a molecule in the DFT code, with a search for lower electronic states (39 atoms): 15 s on 16 vCPUs (AMD EPYC).", "rev-vdW-DF2 single point, with a search for lower electronic states, 3 runs (80 to 119 atoms): 302 to 747 s each on 16 vCPUs (AMD EPYC, Intel Xeon).", "optB88-vdW single point, with a search for lower electronic states, 3 runs (80 to 119 atoms): 307 to 1,063 s each on 16 vCPUs (AMD EPYC, Intel Xeon).", "RPBE single point, with a search for lower electronic states, 3 runs (80 to 119 atoms): 247 to 411 s each on 16 vCPUs (AMD EPYC).", "rev-vdW-DF2 single points on 3 structures in the DFT code, with a search for lower electronic states, 2 runs (119 atoms): 1,283 to 1,972 s each on 16 vCPUs (AMD EPYC, Intel Xeon).", "optB88-vdW single points on 3 structures in the DFT code, with a search for lower electronic states, 2 runs (119 atoms): 1,149 to 3,631 s each on 16 vCPUs (AMD EPYC, Intel Xeon).", "RPBE single points on 3 structures in the DFT code, with a search for lower electronic states, 2 runs (119 atoms): 893 to 3,409 s each on 16 vCPUs (AMD EPYC, Intel Xeon).", "r²SCAN+rVV10 single point, with a search for lower electronic states, 6 runs (119 atoms): 272 to 663 s each on 32 vCPUs (AMD EPYC, Intel Xeon).", "rev-vdW-DF2 single points on 4 structures in the DFT code, with a search for lower electronic states (119 atoms): 2,174 s on 32 vCPUs (Intel Xeon).", "optB88-vdW single points on 4 structures in the DFT code, with a search for lower electronic states (119 atoms): 1,194 s on 32 vCPUs (Intel Xeon).", "RPBE single points on 4 structures in the DFT code, with a search for lower electronic states (119 atoms): 1,558 s on 32 vCPUs (Intel Xeon).", "r²SCAN+rVV10 force constants by finite differences in the DFT code, 10 runs (39 to 119 atoms): 2,257 to 13,121 s each on 16 vCPUs (AMD EPYC, Intel Xeon)."]}